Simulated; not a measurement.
{"formula": "K4SrPu3O12", "space_group": "Im-3m", "property": "magnetic ground state among collinear orders", "method": {"name": "r²SCAN", "program": "dft", "known_error": "On compounds of Ce, Yb and the actinides in our tests, it told rightly whether a magnet has a net moment or is an antiferromagnet in 29 of 41, and gave moments to 30 of 43 that have no magnetic order."}, "notes": ["The moments are spins alone, and a site's is that within a sphere whose radius is about 0.4 of its atom's shortest bond.", "A label such as O1 counts that element's sites, in the structure's order.", "The values with spin–orbit coupling rest on a further run, with no atom moved and the spins started along c. All the others leave it out. A small change in an actinide's spin doesn't show that the coupling matters little.", "A partly filled 5f shell has several states in r²SCAN, and a calculation can end in one that is up to 0.1 eV per atom above the lowest, with another gap and another ranking of the magnetic orders.", "The moments on plutonium are the spins alone, without the orbital moment, which opposes the spin and is usually as large or larger. The real moments on plutonium, and their order, may be quite different, or they may vanish.", "r²SCAN puts the filled 5f levels of plutonium too high and the empty ones too low, so the real gap may be much wider than r²SCAN's, as it was by 1.5 to 2 eV in our tests of three dioxides.", "The ground state's two gaps alone don't show whether spin–orbit coupling has inverted the bands.", "With spin–orbit coupling a gap in r²SCAN is usually too narrow, unless the bands are inverted, so it needn't be nearer the real one than the gap without."], "caution": "Some of these results are doubtful; see the notes after them.", "structure": {"cell": {"a": 8.609}, "sites": [["K", "8c", 0.25, 0.25, 0.25], ["Sr", "2a", 0, 0, 0], ["Pu", "6b", 0, 0.5, 0.5], ["O", "12d", 0.25, 0, 0.5], ["O", "12e", 0.2802, 0, 0]], "relaxed_in": "r²SCAN", "starting_structure": "a calculated one from the Alexandria database"}, "values": {"magnetic_order": "ferromagnetic", "kind_of_order_is_decided_in_this_method": true, "net_moment_μB_per_formula_unit": 6.0, "magnetisation_T": 0.22, "site_moments_μB": {"Pu": 1.92, "O1": -0.11, "O2": -0.11}, "with_spin_orbit": {"sizes_of_spin_moments_μB": {"Pu": 1.77}, "net_spin_moment_μB_per_formula_unit": 5.65}, "without_it_on_the_same_k_points": {"sizes_of_spin_moments_μB": {"Pu": 1.92}, "net_spin_moment_μB_per_formula_unit": 6.0}, "list_of_orders": [{"order": "parallel spins", "energy_meV_per_magnetic_atom": 0}, {"order": "spins opposed in 1/6 of the Pu–Pu pairs at 4.30 Å and 1/3 at 6.09 Å", "energy_meV_per_magnetic_atom": 5.9}, {"order": "spins opposed in 1/3 of the Pu–Pu pairs at 4.30 Å and half at 6.09 Å", "energy_meV_per_magnetic_atom": 11.7}, {"order": "spins opposed in 1/3 of the Pu–Pu pairs at 4.30 Å and 2/3 at 6.09 Å", "energy_meV_per_magnetic_atom": 12.6}, {"order": "spins opposed in all of the Pu–Pu pairs at 4.30 Å and none at 6.09 Å", "energy_meV_per_magnetic_atom": 36}]}, "ground_state": {"method": "r²SCAN", "program": "dft", "energy_above_hull_meV_per_atom": 0}, "notes_on_the_results": {"notes": ["By their coarse meshes of k-points, the list's energies can be several meV off.", "The pairs that O bridges at over 140° are Pu–O–Pu at 4.30 Å (180°).", "This is the lowest state found from seven collinear starts. The list's distances and energies, per Pu, are from rougher runs with fewer k-points, on the structure relaxed from parallel spins. With the full k-points, and relaxed only where that promised a gain, the best other state of short period (spins opposed in 1/3 of the pairs at 4.30 Å and half at 6.09 Å) lies 11.4 meV per Pu higher. An order that turns over less often, as with two layers up and two down, or unevenly, as with one spin in four, lies closer to parallel spins, at +5.8 meV per Pu with the full k-points, but isn't counted as the best other state. The list leaves out further states, from +25 up."]}}